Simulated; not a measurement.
{"formula": "Na3Li3CoF8", "space_group": "C2/m", "property": "relaxed structure and formation energy", "method": {"name": "r²SCAN+U (U = 2.3 eV on Co)", "program": "dft", "known_error": "On oxides and halides with a U in our tests, it missed measured formation enthalpies by 0.03 eV per atom and volumes by 1% on average. Its competing phases and elements may have used any of our builds. Put on one zero, their energies agreed within 0.13 meV per atom in nine of ten, but about one magnetic run in fifty ended in another state."}, "notes": ["A learned potential took the relaxation's first steps, and DFT finished it. No distortion of lower symmetry was looked for, except any that an order of spins or orbitals brings, so the crystal may be unstable against one.", "The hull is built from a list of measured and predicted phases of these elements, in the same method. Most of those were relaxed by a learned potential and then loosely by DFT, which in a few left the potential's cell as it was.", "The energies of the metals with a U, and of O₂, F₂ and Cl₂, each have a shift that is fitted to measured formation enthalpies.", "In our tests on fluorides of Cr and Co, the method favoured the metal's higher valence by about 0.2 eV per metal atom, which bears on the energy above the hull.", "A label such as Na1 counts that element's sites, in the structure's order.", "The formation energy is relative to bcc Na, bcc Li, Co's fitted energy and F₂'s fitted energy.", "Our list of phases has no other structure of this formula, so none was compared.", "Its gap is called direct or indirect in the zone of the magnetic cell, which is twice as large as the crystal's primitive cell and folds its bands.", "In our tests on five chlorides and bromides, the gap in r²SCAN with a U was up to 1.5 eV too narrow. We have tested no fluoride, whose gap may be several eV too narrow.", "r²SCAN+U can choose the wrong magnetic order, or give one to a crystal that really has none.", "With a U, an order of the d orbitals can distort a crystal far more than it really does."], "caution": "Some of these results are doubtful; see the notes after them.", "structure": {"cell": {"a": 10.413, "b": 6.029, "c": 6.235, "beta": 123.63}, "sites": [["Na", "2a", 0, 0, 0], ["Na", "4e", 0.25, 0.25, 0], ["Li", "2d", 0, 0.5, 0.5], ["Li", "4f", 0.25, 0.25, 0.5], ["Co", "2c", 0, 0, 0.5], ["F", "4i", 0.2334, 0, 0.7141], ["F", "4i", 0.2587, 0, 0.2781], ["F", "8j", 0.0097, 0.2446, 0.2865]], "relaxed_in": "r²SCAN+U (U = 2.3 eV on Co)", "before_relaxation": {"source": "a calculated one from the Alexandria database", "space_group": "R-3m", "cell": {"a": 6.138, "c": 15.853}, "sites": [["Na", "9d", 0.5, 0, 0.5], ["Li", "9e", 0.5, 0, 0], ["Co", "3a", 0, 0, 0], ["F", "6c", 0, 0, 0.2591], ["F", "18h", 0.1612, 0.8388, 0.0708]]}}, "values": {"formation_energy_eV_per_atom": -2.892, "energy_above_hull_meV_per_atom": 50, "band_gap_eV": 3.91, "gap_is_direct": true, "least_direct_gap_eV": 3.91, "density_g_per_cm3": 3.06, "volume_Å3_per_atom": 10.86, "magnetic_order": "antiferromagnetic", "kind_of_order_is_decided_in_this_method": false, "net_moment_μB_per_formula_unit": 0.0, "dimensions_of_bonding": 3, "is_polar": false, "nearest_neighbours_Å": {"Co–F": 2.02, "Li–F": 2.07, "Na–F": 2.26}, "neighbours": {"Na1 and Na2": "6 F at 2.26 to 2.28 Å [NaF₆ octahedron, angles 80 to 100°]", "Li1 and Li2": "6 F at 2.07 to 2.09 Å [LiF₆ octahedron, angles 84 to 96°]", "Co": "6 F (2 at 2.02 and 4 at 2.03 Å) [CoF₆ octahedron, angles 87 to 93°]", "F1 and F3": "1 Co at 2.02 to 2.03 Å, 2 Li at 2.07 to 2.08 Å and 2 Na at 2.27 to 2.28 Å", "F2": "3 Li (2 at 2.08 and 1 at 2.09 Å) and 3 Na at 2.26 Å"}, "shortest_distances_of_other_pairs_Å": {"Na–Na": 3.01, "Li–Li": 3.01, "Li–Co": 3.01, "Na–Li": 3.12, "Na–Co": 3.12}, "lowest_mixture_of_other_formulas": [{"formula": "Na2CoF4", "space_group": "Pbam", "share_of_atoms": 0.467, "formation_energy_eV_per_atom": -2.731, "structure_is_by_analogy": true}, {"formula": "LiF", "space_group": "Fm-3m", "share_of_atoms": 0.4, "formation_energy_eV_per_atom": -3.182, "structure_is_from": "the Materials Project"}, {"formula": "NaF", "space_group": "Fm-3m", "share_of_atoms": 0.133, "formation_energy_eV_per_atom": -2.962, "structure_is_from": "the Materials Project"}], "energy_above_that_mixture_meV_per_atom": 50}, "notes_on_the_results": {"notes": ["The lowest orders that were compared lie within 1 meV per magnetic atom of each other, so in this method the crystal would order only below about 10 K, if at all, unless other pairs of spins couple more strongly.", "The crystal's structure is within 0.1 Å of space group R-3m.", "The crystal's relaxation began in space group R-3m with 15 atoms in the primitive cell, and didn't keep that symmetry.", "Through its 6 F, each Na shares edges with 4 Na, 4 Li and 2 Co, and corners with 6 Li. Through its 6 F, each Li shares edges with 4 Na, 4 Li and 2 Co, and corners with 6 Na. Through its 6 F, Co shares edges with 6 Na and 6 Li.", "The magnetic order is undecided, since the lowest states are too close to rank with confidence.", "Occupations of the d shells' natural orbitals, out of 1 for each spin, with U = 2.3 eV on Co: Co, majority 1.00 × 5 and minority 1.00 × 2, 0.10 × 2, 0.04.", "The electrons with a U may settle in several states, and this is the lowest that a search found in this cell. The orbitals with a U have less symmetry than the starting structure, and the atoms were free to follow."]}, "run_times": {"relaxation_and_ground_state": ["The learned potential PET-OMat, first guess at the structure, which DFT may not use (15 atoms): 15 s on 4 vCPUs (AMD EPYC).", "r²SCAN+U single point (15 atoms, 4×4×4 k-mesh, spin-polarised): 20 s on 4 vCPUs (Intel Xeon).", "r²SCAN+U search for the lowest filling of the orbitals, 3 runs (spin-polarised, light settings): from 28 s (30 atoms, 8 k-points) to 89 s (15 atoms, 16 k-points) on 4 vCPUs (Intel Xeon), summing to 3.3 min.", "r²SCAN+U single point, 17 runs: from 5 s (15 atoms, 48 k-points, light settings) to 30 s (15 atoms, 4×4×4 k-mesh, spin-polarised) on 4 vCPUs (Intel Xeon), summing to 4.4 min.", "r²SCAN+U single point, 3 runs (30 atoms, spin-polarised): from 7 s (24 k-points, light settings) to 22 s (108 k-points) on 16 vCPUs (Intel Xeon), summing to 41 s.", "r²SCAN+U relaxation, 4 runs (15 atoms, spin-polarised): from 10 s (60 k-points, 6 steps) to 17 s (6×6×6 k-mesh, 2 steps) on 16 vCPUs (Intel Xeon), summing to 52 s.", "r²SCAN+U single point with band energies, 2 runs (30 atoms, 108 k-points, spin-polarised): 21 s (bands at 11 k-points) and 33 s (bands at 75 k-points) on 16 vCPUs (Intel Xeon).", "Together these used 72 vCPU-minutes."]}}